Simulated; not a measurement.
{"formula": "YGaO3", "space_group": "C2/c", "property": "lattice thermal conductivity", "of": {"temperature_K": 300}, "method": {"name": "the phonons' Boltzmann equation with three-phonon, four-phonon and isotope scattering, and wave-like tunnelling between branches, on forces from r²SCAN", "program": "The DFT code, phono3py 4.13 and FourPhonon 1.3, with our own scripts for the force constants", "known_error": "In our test of r²SCAN near 300 K on 44 crystals that are bonded in three dimensions, it lay typically 13% above single crystals' measured values and 50% above polycrystals', and one in ten was off by a factor of 2."}, "notes": ["The crystal is taken as perfectly ordered, and any mixing of its elements on one kind of site, as in a solid solution, would usually lower the conductivity, and greatly if their masses differ widely.", "The conductivity is a mean over directions, for the perfect lattice as it is at 0 K, whether or not that survives to this temperature.", "The force constants were fitted to the forces in 70 randomly displaced supercells, with Born charges found by perturbation theory with r²SCAN.", "The strongest bonds set the cubic forces' share, which says little of a loosely held atom.", "The carriers' medians are weighted by the heat that each mode carries, and that of the free path needn't be the product of the other two. These medians follow whichever modes still carry the heat, so more scattering can raise them.", "Branches are counted from the lowest at each wavevector.", "The phonons' mesh has 350 wavevectors, and a listed mode's share of the heat is that of all its equivalent wavevectors together. The modes nearest Γ also stand for the longer waves that the mesh misses, so their shares, and those of the lowest frequencies, depend on the mesh.", "Tunnelling between branches is in the conductivity, and is left out of the shares of the heat and of the medians.", "An element's sites are numbered in the order in which the structure lists them.", "Wavevectors q are in the reciprocal axes of the conventional cell.", "The remaining notes are on the crystal's structure and ground state.", "Another structure of this formula, one from the Materials Project in space group P6_3cm, lies 17 meV per atom below the crystal.", "The gap in r²SCAN is typically 20 to 30% too narrow, by our tests."], "caution": "The crystal's structure or ground state is in some doubt; see the notes after the results.", "values": {"conductivity_W_per_m_K": 5.7, "conductivity_by_axis_W_per_m_K": {"a": 5.6, "b": 4.6, "c": 7.0}, "isotopically_pure_conductivity_W_per_m_K": 5.7, "conductivity_in_100_nm_grains_W_per_m_K": 3.8, "conductivity_by_axis_within_one_100_nm_grain_W_per_m_K": {"a": 3.6, "b": 3.0, "c": 4.9}, "frequency_below_which_heat_is_carried_in_100_nm_grains_cm-1": {"50%": 81, "90%": 228}, "percent_of_heat_by_the_lowest_three_branches_in_100_nm_grains": 48, "lattice_thermal_diffusivity_mm2_per_s": 2.4, "isochoric_heat_capacity_MJ_per_m3_K": 2.41, "heat_carriers": {"median_free_path_nm": 36, "median_speed_km_per_s": 2.9, "median_lifetime_ps": 11, "percent_of_heat_capacity_that_carries_half_the_heat": 0.81}, "frequency_below_which_heat_is_carried_cm-1": {"50%": 60, "90%": 188}, "percent_of_heat_by_frequency_cm-1": {"0 to 50": 40, "50 to 100": 35, "100 to 150": 10, "150 to 200": 7, "200 to 250": 3, "250 to 300": 2, "over 300": 3}, "percent_of_heat_by_branch": {"1": 22, "2": 29, "3": 9, "4": 11, "5": 4, "6": 2, "7 to 60": 23}, "modes_that_carry_the_most_heat": [{"branch": 3, "at": "q = (1/5, 0, 0)", "equivalent_wavevectors": 2, "frequency_cm-1": 41, "speed_km_per_s": 6.1, "lifetime_ps": 33, "percent_of_heat": 3.2}, {"branch": 2, "at": "q = (0, 1/5, 0)", "equivalent_wavevectors": 2, "frequency_cm-1": 25, "speed_km_per_s": 3.5, "lifetime_ps": 88, "percent_of_heat": 3.2}, {"branch": 2, "at": "q = (0, 0, 1/7)", "equivalent_wavevectors": 2, "frequency_cm-1": 29, "speed_km_per_s": 3.3, "lifetime_ps": 79, "percent_of_heat": 3.0}, {"branch": 2, "at": "q = (1/5, 0, 0)", "equivalent_wavevectors": 2, "frequency_cm-1": 23, "speed_km_per_s": 3.3, "lifetime_ps": 93, "percent_of_heat": 2.7}, {"branch": 1, "at": "q = (1/5, 0, 0)", "equivalent_wavevectors": 2, "frequency_cm-1": 22, "speed_km_per_s": 3.2, "lifetime_ps": 89, "percent_of_heat": 2.4}, {"branch": 2, "at": "q = (0, 1/5, 1/7)", "equivalent_wavevectors": 4, "frequency_cm-1": 38, "speed_km_per_s": 3.3, "lifetime_ps": 39, "percent_of_heat": 2.4}, {"branch": 4, "at": "q = (1/5, 0, −1/7)", "equivalent_wavevectors": 2, "frequency_cm-1": 64, "speed_km_per_s": 6.3, "lifetime_ps": 18, "percent_of_heat": 2.3}, {"branch": 2, "at": "q = (1/5, 1/5, 0)", "equivalent_wavevectors": 4, "frequency_cm-1": 32, "speed_km_per_s": 3.2, "lifetime_ps": 43, "percent_of_heat": 2.3}], "heat_capacity_weighted_anharmonic_linewidth_percent_of_frequency": 1.7, "cubic_forces_at_classical_thermal_displacements_percent_of_harmonic": 16, "four_phonon_percent_of_heat_carrying_phonons_scattering": 6, "tunnelling_percent_of_conductivity": 7}, "structure": {"cell": {"a": 10.177, "b": 9.454, "c": 5.655, "beta": 101.61}, "sites": [["Y", "4e", 0, 0.0973, 0.25], ["Y", "4e", 0, 0.6925, 0.25], ["Ga", "8f", 0.2041, 0.4068, 0.2843], ["O", "8f", 0.1115, 0.1013, 0.6377], ["O", "8f", 0.1196, 0.258, 0.1169], ["O", "8f", 0.1442, 0.4416, 0.5726]], "relaxed_in": "r²SCAN", "starting_structure": "a calculated one from the Alexandria database"}, "ground_state": {"method": "r²SCAN", "program": "dft", "energy_above_hull_meV_per_atom": 55, "magnetic_order": "none"}, "notes_on_the_results": {"notes": ["The conductivity would be 6% higher without four-phonon scattering, and unchanged in the relaxation-time approximation.", "Our own correction for the longest sound waves, which phono3py's mesh samples poorly, gives 15% of the conductivity.", "The grains' walls are taken to scatter every phonon. The conductivity in grains includes 0.39 W/(m K) of tunnelling, which was calculated again with the walls' scattering added to the modes' widths. The values by axis within one grain include tunnelling.", "Tunnelling isn't calculated again for the mean values without four-phonon scattering and with one isotope of each element, but is held at 0.38 W/(m K).", "By the fitted force constants, the lowest optical mode at Γ is 54 cm⁻¹, with 52% of its kinetic energy on Y (41% on Y1 and 10% on Y2), 36% on Ga and 13% on O; and the lowest mode of the waves that double the cell, at q = (1/2, 1/2, 0), is 41 cm⁻¹, with 49% of its kinetic energy on Y (29% on Y1 and 20% on Y2), 34% on Ga and 17% on O. A mode can be low because its atoms are heavy, so these shares needn't show which atom is held most loosely.", "A separate calculation of its harmonic spectrum, by frozen waves, found no imaginary mode at its own wavevectors.", "The remaining notes are on the crystal's structure and ground state.", "Another structure of this formula, one built by analogy in space group Pnma, lies 24 meV per atom below the crystal."]}, "run_times": {"this_property": ["Drawing of randomly displaced supercells: 2 s on 4 vCPUs (AMD EPYC).", "r²SCAN single point, 70 runs: from 5 s (100 atoms, 2 k-points) to 25 s (100 atoms, 2×2×2 k-mesh) on 16 vCPUs (AMD EPYC), summing to 14 min.", "r²SCAN single point, 4 runs (60 atoms, 4 k-points): 15 to 22 s each on 4 vCPUs (AMD EPYC), summing to 74 s.", "r²SCAN DFPT permittivity and Born charges with their ground state (20 atoms, 36 k-points, further k-points of its own for the field's response): 17 s on 16 vCPUs (AMD EPYC).", "phono3py and FourPhonon, phonon Boltzmann transport with three-phonon scattering and randomly sampled four-phonon processes, after a fit of force constants to given forces (20 atoms, 350 three-phonon q-points): 4.7 min on 16 vCPUs (AMD EPYC).", "Together these used 5.1 vCPU-hours."]}}